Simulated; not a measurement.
{"material": "amorphous As₃₁Ge₂₈Se₂₅Te₁₆", "family": "infrared chalcogenide glasses", "design": {"base": "Ge", "second": "Se", "second_percent": 25, "third": "As", "third_percent": 31, "fourth": "Te", "fourth_percent": 16}, "nominal_atomic_percent": {"As": 31.0, "Ge": 28.0, "Se": 25.0, "Te": 16.0}, "method": "One cell of this glass, which learned potentials quenched from the melt and DFT then relaxed. One cell's values scatter about the glass's. The melts were cooled under a load, which was chosen to bring six trial glasses near their measured densities. So fast a quench leaves more disorder than a real glass has, and the composition may really crystallise or unmix. VASP then calculated the cells in r²SCAN+rVV10 at one k-point, without spin. A cell counts as relaxed if no force is over 0.15 eV/Å. A learned potential proposes how the ions follow a strain or a field, and directions in which it slides are pinned. That can leave one cell's modulus a fifth too high. The moduli are Voigt's averages, an upper bound. Neighbours are counted within 0.4 Å of the sum of their covalent radii but not across four-membered rings, and their means are over the atoms. The mean bond length averages each kind of bond's median. The formation energy is from the elements' crystals and molecules, whose runs had their own cutoff and k-meshes, with no correction. The electrons' responses are plain r²SCAN's. The spectrum is of independent electrons on a finer mesh, with the empty bands raised by HSE06's shift. Tauc's line is fitted where α is 100,000 to 400,000 per cm. The index is at 1550 nm, from that spectrum alone. The index leaves out the defects' absorption, below the Tauc gap or under 0.25 eV in r²SCAN. A nearly gapless cell's index can be a fifth from the others'.", "check_against_measurements": {"summary": "Against measurements on chalcogenide films and glasses, this method's mean error, and its root-mean-square error in a change, were: density 3% low and 4% (32 cases, and 1 with no value); Young's modulus 14% low and 20% (32 cases); index 7% high and 11% (18 cases); dielectric constant κ 4% high and 24% (8 cases, and 2 with no value); Tauc gap 22% low and 29% (27 cases). Over amorphous materials of all sorts, they were 1% high and 2% for 50 bond lengths, and 1% high and 13% for 53 coordination numbers. Between like materials the Tauc gap did no better than predicting no change. There were too few cases to judge dielectric constant κ. No formation energy or thermal conductivity was compared.", "properties": {"density": {"bar": "met", "least_change_taken_as_resolved": "10%"}, "Young's modulus": {"bar": "missed, with an error in a change of 20%, against a bar of 13% and 44% for predicting no change", "least_change_taken_as_resolved": "22%"}, "refractive index": {"bar": "missed, with an error in a change of 11%, against a bar of 3.5% and 22% for predicting no change", "least_change_taken_as_resolved": "13%"}, "mean bond length": {"bar": "missed, with an error in a change of 2.7% among films, against a bar of 2% and 22% for predicting no change", "least_change_taken_as_resolved": "4%"}, "mean coordination number": {"bar": "missed, with an error in a change of 13% (15% among films), against a bar of 10% and 69% for predicting no change", "least_change_taken_as_resolved": "17%"}}, "failed": {"Tauc gap, between like materials": "an error in a change of 29%, against a bar of 9% and 24% for predicting no change"}}, "atoms_in_the_cell": {"As": 32, "Ge": 29, "Se": 26, "Te": 16}, "density_g_per_cm3": 4.895, "youngs_modulus_gpa": 27.103, "mean_coordination": 2.893, "mean_bond_length_angstrom": 2.502, "formation_energy_ev_per_atom": -0.012, "static_dielectric_constant": 15.634, "refractive_index": 3.692, "tauc_gap_ev": 0.798, "bulk_modulus_gpa": 19.929, "shear_modulus_gpa": 10.643, "electronic_dielectric_constant": 11.386, "hse06_gap_between_levels_at_gamma_ev": 0.853, "failures": [], "structure_from_the_learned_potential": {"cubic_cell_side_angstrom": 14.322, "positions_angstrom": {"As": [[14.197, 5.198, 2.31], [2.367, 3.084, 0.282], [2.484, 1.621, 2.291], [2.703, 2.143, 12.358], [6.5, 6.919, 8.379], [11.172, 2.135, 10.501], [2.36, 13.312, 13.389], [4.208, 5.882, 6.444], [7.464, 0.576, 10.421], [4.163, 0.072, 1.392], [4.14, 4.805, 0.087], [7.86, 12.488, 9.989], [5.012, 13.289, 3.495], [6.708, 9.384, 12.675], [4.782, 3.547, 12.278], [12.095, 6.296, 10.657], [0.066, 3.904, 0.204], [5.644, 6.56, 4.53], [12.347, 0.426, 9.079], [0.549, 5.503, 12.706], [2.862, 6.381, 12.971], [1.885, 12.876, 8.331], [5.861, 11.745, 12.82], [11.485, 7.308, 7.131], [1.379, 3.818, 11.067], [5.865, 0.538, 12.249], [3.531, 11.127, 13.608], [2.699, 1.343, 5.849], [3.461, 5.188, 10.852], [1.445, 6.883, 1.486], [10.563, 5.685, 8.786], [11.956, 13.424, 2.889]], "Ge": [[8.693, 7.045, 9.607], [9.615, 5.833, 3.13], [9.65, 6.946, 13.124], [3.111, 10.749, 11.217], [11.376, 0.633, 4.693], [9.928, 12.07, 3.07], [11.123, 8.389, 11.635], [0.716, 12.749, 0.794], [8.57, 2.907, 5.365], [8.02, 11.51, 5.737], [9.612, 0.595, 11.626], [7.241, 0.422, 14.222], [1.909, 10.462, 9.015], [6.993, 12.33, 0.604], [0.364, 6.177, 6.119], [14.319, 8.767, 0.821], [0.272, 0.929, 6.352], [12.7, 13.559, 12.481], [5.593, 9.517, 8.408], [10.705, 0.35, 7.144], [5.83, 12.047, 8.694], [5.217, 3.68, 6.899], [13.013, 10.309, 11.802], [11.878, 6.077, 1.786], [13.017, 11.438, 4.199], [3.403, 13.38, 6.445], [8.075, 7.106, 0.791], [13.277, 7.416, 8.852], [2.143, 7.466, 3.752]], "Se": [[13.316, 2.097, 4.723], [13.831, 9.784, 9.254], [5.648, 11.306, 2.324], [9.85, 2.128, 3.541], [6.198, 2.558, 5.006], [0.418, 0.38, 2.168], [3.303, 9.16, 7.6], [8.291, 13.381, 4.168], [0.949, 6.2, 8.412], [3.434, 2.382, 7.884], [0.508, 8.4, 5.197], [10.711, 12.75, 11.485], [14.046, 1.996, 8.423], [12.818, 12.182, 0.104], [3.063, 12.209, 4.421], [5.784, 13.554, 6.849], [9.46, 1.177, 13.94], [9.172, 2.112, 7.534], [9.472, 9.231, 10.074], [9.014, 5.261, 5.435], [7.963, 4.864, 1.671], [0.509, 9.0, 12.82], [12.048, 8.501, 1.506], [8.031, 5.943, 11.646], [8.89, 8.108, 2.804], [4.254, 8.489, 4.0]], "Te": [[7.193, 8.052, 6.051], [3.932, 13.146, 10.159], [5.688, 8.047, 0.362], [1.192, 10.644, 2.25], [9.257, 11.104, 0.702], [6.832, 4.215, 8.799], [9.579, 12.345, 7.888], [2.377, 4.948, 4.778], [12.749, 1.841, 12.551], [0.637, 12.987, 11.297], [6.012, 1.973, 1.564], [12.316, 5.237, 5.737], [11.17, 4.951, 13.879], [10.451, 10.327, 4.949], [13.821, 12.741, 6.491], [4.834, 8.753, 10.936]]}}, "structure_relaxed_by_dft": {"cubic_cell_side_angstrom": 14.288, "positions_angstrom": {"As": [[14.053, 5.117, 2.439], [2.222, 3.119, 0.623], [2.281, 1.414, 2.456], [3.025, 2.147, 12.814], [6.613, 6.887, 8.421], [11.477, 2.061, 10.619], [2.277, 13.119, 13.103], [4.276, 5.957, 6.426], [7.688, 0.758, 10.222], [3.904, 0.012, 1.298], [3.911, 4.938, 0.613], [7.924, 12.607, 9.863], [4.834, 13.234, 3.338], [6.64, 9.216, 12.554], [4.949, 3.767, 12.842], [12.202, 6.77, 10.915], [14.169, 3.836, 0.33], [5.802, 6.569, 4.544], [12.362, 0.294, 8.978], [0.539, 5.268, 12.74], [2.728, 6.338, 13.228], [2.09, 12.957, 8.355], [5.828, 11.568, 12.447], [11.527, 7.301, 7.338], [1.613, 3.544, 11.291], [5.972, 0.842, 11.89], [3.574, 10.998, 13.351], [2.769, 1.353, 5.779], [3.59, 5.103, 11.166], [1.198, 6.847, 1.511], [10.744, 5.775, 9.148], [11.687, 13.572, 2.625]], "Ge": [[8.737, 7.058, 9.772], [9.423, 5.804, 3.247], [9.514, 7.065, 13.234], [2.783, 9.993, 11.236], [11.356, 0.711, 4.545], [9.751, 12.147, 3.056], [10.971, 8.822, 11.96], [0.782, 12.402, 0.685], [8.526, 2.904, 5.325], [7.332, 11.741, 5.664], [9.706, 0.647, 11.604], [7.119, 0.354, 13.959], [2.291, 10.558, 8.817], [6.907, 12.226, 0.322], [0.462, 6.208, 6.253], [13.853, 8.602, 0.589], [0.307, 0.92, 6.207], [12.59, 13.28, 12.578], [5.749, 9.694, 8.562], [10.71, 0.261, 6.981], [5.642, 12.22, 9.055], [5.231, 3.731, 6.833], [13.422, 10.269, 11.013], [11.724, 6.052, 2.037], [13.014, 11.69, 3.844], [3.455, 13.337, 6.392], [7.904, 7.14, 0.913], [13.423, 7.569, 8.931], [2.169, 7.428, 3.699]], "Se": [[13.343, 2.138, 4.559], [14.16, 9.915, 8.541], [5.499, 11.304, 2.074], [9.771, 2.202, 3.457], [6.154, 2.562, 4.95], [0.31, 0.095, 2.021], [3.654, 9.311, 7.359], [8.036, 13.463, 4.032], [1.032, 6.167, 8.562], [3.392, 2.509, 7.8], [0.678, 8.397, 5.327], [10.587, 12.66, 11.5], [14.014, 1.913, 8.326], [12.827, 11.744, 0.063], [2.984, 12.088, 4.426], [5.848, 13.492, 6.921], [9.345, 1.187, 13.908], [9.178, 2.035, 7.428], [9.298, 9.306, 10.218], [8.944, 5.227, 5.561], [7.782, 4.857, 1.745], [0.865, 8.787, 11.952], [11.963, 8.388, 2.162], [7.989, 5.888, 11.739], [8.57, 8.071, 3.035], [4.352, 8.372, 3.768]], "Te": [[7.281, 8.088, 6.136], [3.911, 13.849, 10.181], [5.539, 8.092, 0.367], [1.389, 10.181, 1.883], [9.153, 10.99, 0.706], [6.959, 4.246, 8.677], [9.397, 12.212, 7.552], [2.399, 4.963, 4.822], [12.908, 1.565, 12.77], [0.44, 12.757, 11.123], [5.817, 1.82, 1.41], [12.364, 5.299, 5.842], [11.049, 5.032, 14.01], [10.694, 10.543, 4.876], [13.698, 12.766, 6.276], [4.821, 8.35, 10.841]]}}, "run_times": ["melt and quench on a learned NEP in LAMMPS, and an anneal on PET-MAD-S 1.6, 6 runs (97 to 103 atoms): 826 to 996 s each on 4 vCPUs (AMD EPYC, Intel Xeon).", "r²SCAN+rVV10 relaxation in VASP, 6 runs (97 to 103 atoms): 341 to 1,069 s each on 16 vCPUs (AMD EPYC, Intel Xeon).", "r²SCAN response to a field in VASP, 4 runs (97 to 103 atoms): 1,188 to 3,078 s each on 16 vCPUs (AMD EPYC, Intel Xeon).", "r²SCAN+rVV10 force constants in VASP, 4 runs (97 to 103 atoms): 431 to 628 s each on 16 vCPUs (AMD EPYC, Intel Xeon).", "r²SCAN+rVV10 elastic constants in VASP, 6 runs (97 to 103 atoms): 643 to 1,294 s each on 16 vCPUs (AMD EPYC, Intel Xeon).", "HSE06 levels in VASP, 4 runs (97 to 103 atoms): 194 to 292 s each on 16 vCPUs (AMD EPYC, Intel Xeon).", "r²SCAN optical spectrum in VASP, 4 runs (97 to 103 atoms): 393 to 753 s each on 16 vCPUs (AMD EPYC, Intel Xeon)."]}